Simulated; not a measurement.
{"fragment": "CH2NCH", "formula": "C2H3N", "face": "Ni₂Al₃(10-11)", "about": "Part of a network of reactions for the thermal atomic layer deposition of Ni2Al3 on itself. The slab was cut from the crystal at rev-vdW-DF2's lattice (a = 4.023, c = 4.895 Å), and is 8.5 Å thick, with its lowest 56% of atoms held and Al outermost. In rev-vdW-DF2 it had the lowest surface energy of 27 endings of 9 low-index faces that aren't polar, each in its smallest cell, at chemical potentials midway between those of the film's equilibria with its two neighbouring solids. In rev-vdW-DF2's tests of this slab with Cl, CO and an adatom, a finer k-mesh than the energies' moved an energy of adsorption by up to 0.01 eV (0.9%), a wider cell (where the site was the same) by 0.01 eV (0.9%), and more held layers by 0.04 eV (2.9%), where the percentages are of those energies' mean size.", "method": "Plane-wave PAW DFT. rev-vdW-DF2 made the structures and vibrations, from starts that learned potentials proposed, and r²SCAN+rVV10, optB88-vdW and RPBE are single points on those structures. optB88-vdW is close kin to rev-vdW-DF2, so their agreement shows little, and RPBE has no dispersion, so it binds large fragments too weakly. A star marks what is adsorbed. Each fragment is alone in its cell on a clean face, where a film that grows is crowded and rough. Energies are electronic, with no zero-point energy unless they say so. The slab is Al60Ni30, with its lowest 50 atoms held, in a cell of 1.21 nm² by 25 Å, with a dipole correction. Its k-mesh is 2×2 shifted for structures and 3×3 for energies, which are extrapolated from a Gaussian smearing of 0.2 eV. Each energy had a search for lower electronic states. rev-vdW-DF2's also tested for a magnet, and the other methods have spin only where it found one. Free molecules and solids were relaxed in rev-vdW-DF2 too, in cells and meshes of their own, and each method has one cutoff for them and the slab. Atoms count as bonded within 1.22 times the sum of their covalent radii plus 0.1 Å, and hollows of different stacking aren't told apart. Wavenumbers are with the slab held still, so by the reduced mass the stretch of a bond to one of its atoms is too low, by up to about half where that atom is much the lighter.", "search": "The learned potential PET-MAD relaxed 112 starts, which were made by docking it at random sites. It then tried 64 changes to the lowest. Another learned potential relaxed 144 more starts. DFT relaxed 3 of the proposed structures.", "known_errors": ["Against 9 binding energies of H, O and small molecules on Ru, Rh and Ir, derived from measurements, the mean absolute error was 0.33 eV (29% of the mean size) in rev-vdW-DF2, 0.49 (43%) in r²SCAN+rVV10, 0.33 (29%) in optB88-vdW and 0.29 (25%) in RPBE. In rev-vdW-DF2, all of them were too strong. RPBE's error is mostly that of NH₃ and two alkanes, which it binds too weakly or not at all. In rev-vdW-DF2, 7 differences between them of over 0.2 eV (0.61 on average) were 25% off, and 100% had the right sign. So rev-vdW-DF2 missed our pass mark (0.2 eV and 25%, with differences under 50% off and 85% right in sign). Trends between faces are barely tested. No measured case had a halogen, a precursor or a large ligand, or was on Mo or a compound.", "A random 75 early fragments were searched again, about three times as hard and from another seed. In rev-vdW-DF2 that found a state over 0.1 eV lower (3% of a mean formation energy) in 6 of them, by at most 0.8 eV. The larger ones among them had had about 50 to 65 starts on PET-MAD, where later ones have 112."], "first_starts_that_became_something_else_on_PET-MAD": {"cyclo[CH2CHN]*": 2}, "formation_energy_eV": {"reaction": "2 CH4(g) + NH3(g) → CH2NCH* + 4 H2(g)", "rev-vdW-DF2": 1.78, "r²SCAN+rVV10": 2.14, "optB88-vdW": 1.64, "RPBE": 2.67, "range": "1.03 eV, 50% of their mean size (0.50 eV without RPBE)", "signs": "agree"}, "in_rev-vdW-DF2": {"bonded": "C to 1 Al (×2); N to 1 Al", "bonds_to_the_slab_Å": {"C1–Al(s)": [2.01], "N3–Al(s)": [1.97], "C4–Al(s)": [2.13]}, "own_bonds_Å": {"C1–H2": 1.11, "C1–N3": 1.32, "N3–C4": 1.44, "C4–H5": 1.1, "C4–H6": 1.1}, "bader_charge_e": -1.68, "bader_charges_e": {"C1": -0.1, "H2": 0.01, "N3": -1.39, "C4": -0.2, "H5": 0.01, "H6": 0.0}, "work_function_eV": {"clean": 3.87, "with_it": 3.87}, "largest_move_of_a_slab_atom_Å": 0.28, "poses_and_their_eV_above_it_on_the_structures_mesh": [["C to 2 Al; N to 2 Al; C to 1 Al", -0.03], ["C to 1 Al (×2); N to 1 Al", 0.0], ["C to 2 Al; N to 2 Al; C to 1 Al", 0.16]], "structure_Å": "C1 0.00 0.00 1.92; H2 0.49 0.61 2.70; N3 0.49 -1.22 1.77; C4 1.83 -1.55 2.16; H5 2.23 -0.87 2.93; H6 1.93 -2.61 2.47; Al(s) -0.76 0.72 0.20; Al(s) -0.11 -2.13 0.13; Al(s) 2.70 -1.32 0.23"}, "run_times": ["a search for a fragment's poses with the learned potential PET-MAD (96 atoms): 796 s on 16 vCPUs (Intel Xeon).", "relaxations with a learned potential, and not DFT (96 atoms): 19 s on one shared H100.", "rev-vdW-DF2 relaxation of a slab, 4 runs (90 to 96 atoms): 31 to 89 s each on 16 vCPUs (AMD EPYC, Intel Xeon).", "rev-vdW-DF2 single point on a slab, with a search for lower electronic states, 4 runs (90 to 96 atoms): 43 to 650 s each on 16 vCPUs (Intel Xeon).", "r²SCAN+rVV10 single point on a slab, with a search for lower electronic states, 2 runs (90 to 96 atoms): 120 to 135 s each on 16 vCPUs (AMD EPYC).", "optB88-vdW single point on a slab, with a search for lower electronic states, 2 runs (90 to 96 atoms): 32 to 49 s each on 16 vCPUs (AMD EPYC).", "RPBE single point on a slab, with a search for lower electronic states, 2 runs (90 to 96 atoms): 36 to 42 s each on 16 vCPUs (AMD EPYC).", "rev-vdW-DF2 force constants of an adsorbate by finite differences in the DFT code (96 atoms): 1,798 s on 16 vCPUs (Intel Xeon)."]}